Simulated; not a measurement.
{"formula": "InTiIrO6", "space_group": "P4_2nm", "property": "relaxed structure and formation energy", "method": {"name": "r²SCAN", "program": "Our DFT code, and our DFT code for spin–orbit coupling, in r²SCAN's locally collinear form", "known_error": "On oxides and halides in our tests, it missed measured formation enthalpies by 0.07 eV per atom and volumes by 1% on average. Its competing phases and elements may have used any of our builds. Put on one zero, their energies agreed within 0.13 meV per atom in nine of ten, but about one magnetic run in fifty ended in another state."}, "notes": ["A learned potential took the relaxation's first steps, and DFT finished it. No distortion of lower symmetry was looked for, except any that an order of spins or orbitals brings, so the crystal may be unstable against one.", "The values with spin–orbit coupling rest on a further run, with no atom moved and the spins started along c. All the others leave it out. In our tests on six compounds, our DFT code and VASP differed by 0.01 eV per atom on average in the coupling's effect on the formation energy.", "The hull is built from a list of measured and predicted phases of these elements, in the same method. Most of those were relaxed by a learned potential and then loosely by DFT, which in a few left the potential's cell as it was.", "In our tests the cohesive energies of 22 transition metals missed by 0.4 eV per atom on average, and a compound carries its elements' errors in proportion.", "A label such as O1 counts that element's sites, in the structure's order.", "Our list of phases has no other structure of this formula, so none was compared.", "Its gap is called direct or indirect in the zone of the magnetic cell, which is twice as large as the crystal's primitive cell and folds its bands.", "The magnetic orders were compared without spin–orbit coupling, which is strong on Ir, and can change which is lowest.", "r²SCAN can choose the wrong magnetic order, or give one to a crystal that really has none."], "caution": "Some of these results are doubtful; see the notes after them.", "values": {"formation_energy_eV_per_atom": -1.883, "energy_above_hull_meV_per_atom": 58, "cohesive_energy_eV_per_atom": 5.36, "band_gap_eV": 0.36, "gap_is_direct": false, "least_direct_gap_eV": 0.45, "density_g_per_cm3": 7.33, "volume_Å3_per_atom": 11.35, "magnetic_order": "antiferromagnetic", "kind_of_order_is_decided_in_this_method": true, "net_moment_μB_per_formula_unit": 0.0, "formation_energy_with_spin_orbit_eV_per_atom": -1.897, "band_gap_with_spin_orbit_eV": 0.4, "dimensions_of_bonding": 3, "is_polar": true, "nearest_neighbours_Å": {"Ir–O": 1.92, "Ti–O": 1.95, "In–O": 2.1}, "neighbours": {"In": "6 O (2 at 2.10, 2 at 2.15 and 2 at 2.17 Å) [InO₆ octahedron, angles 77 to 102°]", "Ti": "6 O (2 at 1.95, 2 at 1.96 and 2 at 2.01 Å) [TiO₆ octahedron, angles 75 to 99°]", "Ir": "6 O (2 at 1.92 and 4 at 1.98 Å) [IrO₆ octahedron, angles 74 to 101°]", "O1": "1 Ti at 1.95 Å, 1 Ir at 1.98 Å and 1 In at 2.10 Å", "O2": "1 Ti at 1.96 Å, 1 Ir at 1.98 Å and 1 In at 2.15 Å", "O3": "1 Ir at 1.92 Å, 1 Ti at 2.01 Å and 1 In at 2.17 Å"}, "shortest_distances_of_other_pairs_Å": {"Ti–Ir": 3.13, "In–Ir": 3.14, "In–Ti": 3.15}, "lowest_mixture_of_other_formulas": [{"formula": "IrO2", "space_group": "P4_2/mnm", "share_of_atoms": 0.333, "formation_energy_eV_per_atom": -0.949, "structure_is_from": "the Materials Project"}, {"formula": "TiO2", "space_group": "I4_1/amd", "share_of_atoms": 0.333, "formation_energy_eV_per_atom": -3.326, "structure_is_from": "the Materials Project"}, {"formula": "In2O3", "space_group": "Ia-3", "share_of_atoms": 0.278, "formation_energy_eV_per_atom": -1.851, "structure_is_from": "the Materials Project"}, {"formula": "O2", "space_group": "C2/m", "share_of_atoms": 0.056, "formation_energy_eV_per_atom": -0.028, "structure_is_from": "the Materials Project"}], "energy_above_that_mixture_meV_per_atom": 58}, "structure": {"cell": {"a": 4.655, "c": 9.427}, "sites": [["In", "2a", 0, 0, 0], ["Ti", "2a", 0, 0, 0.3341], ["Ir", "2a", 0, 0, 0.6665], ["O", "4c", 0.1803, 0.1803, 0.4983], ["O", "4c", 0.2032, 0.2032, 0.8211], ["O", "4c", 0.2091, 0.2091, 0.1783]], "relaxed_in": "r²SCAN", "before_relaxation": {"source": "a calculated one from the Alexandria database", "space_group": "P4_2nm", "cell": {"a": 4.718, "c": 9.492}, "sites": [["In", "2a", 0, 0, 0], ["Ti", "2a", 0, 0, 0.3329], ["Ir", "2a", 0, 0, 0.667], ["O", "4c", 0.1801, 0.1801, 0.4981], ["O", "4c", 0.2038, 0.2038, 0.819], ["O", "4c", 0.2089, 0.2089, 0.1792]]}}, "notes_on_the_results": {"notes": ["Through its 6 O, In shares edges with 1 Ti and 1 Ir, and corners with 4 Ti and 4 Ir. Through its 6 O, Ti shares edges with 1 In and 1 Ir, and corners with 4 In and 4 Ir. Through its 6 O, Ir shares edges with 1 In and 1 Ti, and corners with 4 In and 4 Ti.", "The formation energy is relative to tetragonal In, ω-Ti (lower in r²SCAN than its usual form), fcc Ir and O₂ molecules.", "The TiO₂ in the mixture lies 14 meV per atom below its usual form, which is in space group P4_2/mnm (COD 9001681).", "Without a U, the gap in r²SCAN of a compound with moments on an open d shell can be several times too narrow.", "By the formula's charges, its Ir has four 5d electrons, and in an octahedron spin–orbit coupling usually leaves such an ion with no moment (J = 0). So the real crystal may well have no moments on Ir, and no order of them. In our tests K₂OsBr₆ and Ba₂YIrO₆ kept their moments even with the coupling, though both are really non-magnetic (Warzanowski et al., doi:10.1103/PhysRevB.108.125120, 2023; and Hammerath et al., arXiv:1707.06027, 2017).", "The two runs' gaps are 0.42 eV with the coupling and 0.38 eV without it, and the gap that is given adds that change to the ground state's own.", "With spin–orbit coupling, Ir's spin density can point many ways within each atom, and r²SCAN has no unique form for that. The run with it takes the locally collinear form, which follows the spin's direction at each point. The gap and Ir's spin can depend strongly on that choice, and on the code. The projected form, which is our DFT code's default and takes only the spin along one axis, tends to give narrower gaps, and the multicollinear form wider ones. None is known to be the most accurate. We haven't tested this form's energies or densities of states against another code."]}, "run_times": {"relaxation_and_ground_state": ["The learned potential PET-MAD, first guess at the structure, which DFT may not use (18 atoms): 13 s on 4 vCPUs (AMD EPYC).", "Our DFT code, r²SCAN single point, 8 runs (18 atoms): from 15 s (100 k-points, light settings) to 48 s (192 k-points, spin-polarised) on 4 vCPUs (Intel Xeon), summing to 4.0 min.", "Our DFT code, r²SCAN single point, 7 runs (spin-polarised): from 10 s (36 atoms, 75 k-points, light settings) to 31 s (36 atoms, 96 k-points) on 16 vCPUs, summing to 2.2 min.", "Our DFT code, r²SCAN relaxation, 2 runs (spin-polarised): 22 s (18 atoms, 100 k-points, 6 steps) and 43 s (36 atoms, 75 k-points, 5 steps) on 16 vCPUs.", "Our DFT code, r²SCAN single point with band energies, 2 runs (36 atoms, 96 k-points, spin-polarised): 39 s (bands at 38 k-points) and 75 s (bands at 92 k-points) on 16 vCPUs (AMD EPYC).", "Our DFT code, r²SCAN single point with band energies (36 atoms, 36 k-points, bands at 15 k-points, spin-polarised): 40 s on 16 vCPUs (Intel Xeon).", "Our DFT code, r²SCAN+SOC single point with band energies (36 atoms, 36 k-points, bands at 15 k-points, with a search for the band edges over many further k-points): 5.2 min on 16 vCPUs (Intel Xeon).", "Together these used 3.2 vCPU-hours."]}}